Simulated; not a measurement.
{"formula": "GaSe", "space_group": "R3m", "property": "point defect", "of": {"defect": "O on Se's site", "site": ["Se", "3a", 0, 0, 0.2853]}, "method": {"name": "HSE06 supercell at one k-point, with the atoms relaxed from where r²SCAN+rVV10 left them after a search in PBEsol, and corrected for its size, with r²SCAN+rVV10's changes of energy in a larger supercell of 128 atoms", "program": "VASP 6.6.1, with our DFT code for the band gap and the permittivities, and pydefect 0.10.1 for the correction", "known_error": "This sort of defect wasn't checked systematically, but donors' levels deeper than 0.1 eV were 0.3 eV from measured ones on average, and anion vacancies' 0.5 eV; those tests had no larger supercell and no relaxation in the hybrid."}, "notes": ["An electron that might trap itself beside it wasn't sought. Only the nearest neighbours are listed, so longer bonds may be left out. An element's sites are numbered in the order in which the structure lists them.", "The remaining notes are on the crystal's structure and ground state.", "The gap in r²SCAN+rVV10 is typically 20 to 30% too narrow, by our tests."], "structure": {"cell": {"a": 3.755, "c": 24.09}, "sites": [["Ga", "3a", 0, 0, 0], ["Ga", "3a", 0, 0, 0.1009], ["Se", "3a", 0, 0, 0.2853], ["Se", "3a", 0, 0, 0.4823]], "relaxed_in": "r²SCAN+rVV10", "starting_structure": "a calculated one from the Materials Project"}, "values": {"host_band_gap_eV": 1.83, "stable_charges": [0], "transition_levels": []}, "ground_state": {"method": "r²SCAN+rVV10", "program": "our DFT code", "energy_above_hull_meV_per_atom": 0, "magnetic_order": "none"}, "notes_on_the_results": {"notes": ["Charges from +2 to −2 were calculated, in a supercell of 48 atoms whose images lie 11.2 Å apart. There, at one mean-value k-point, away from Γ, VASP relaxed 32 defect structures with PBEsol, and then, with r²SCAN+rVV10, the best at each charge that the defect held. A relaxation stops, often at its first step in the second functional, once it is predicted to gain under 4 meV more in the first or 8 meV in the second, and that gain is counted. One that runs out of steps may have up to 50 meV left. The size correction (after Kumagai and Oba) uses a static permittivity of 6.1 to 10.4 by axis. Each of two sites of Se had its own search through the charges. The numbers here are for the site Se1, on which the defect costs least in r²SCAN+rVV10, to within 0.1 eV, in mid-gap.", "VASP then relaxed the perfect cell and four of the defect's structures in HSE06, on the same lattice but without dispersion forces. The perfect cell's atoms moved by up to 0.01 Å, which gained 0.01 eV, and the defect's structures were given the same moves beforehand. The valence-band top is the perfect cell's highest level, moved by r²SCAN's step from its k-point to the true top. The gap of 1.83 eV is HSE06's by our DFT code on r²SCAN's structure, less the 0.01 eV by which relaxing narrowed it at the cell's k-point.", "With r²SCAN+rVV10, VASP also relaxed the states that are stable or nearly so in a larger supercell, of 128 atoms whose images lie 15.0 Å apart, and corrected them likewise. That changed their energies by −0.02 eV at 0 and +0.10 eV at −2. HSE06 wasn't run in that cell, and its energies at those charges are given the same changes.", "The defect is neutral at every Fermi level, with no level found in the gap. No positive state was found to be stable in the gap. No negative state was found to be stable in the gap (though the crossing (0/−1) lies only 0.22 eV inside the conduction band).", "Counting from the valence-band top, the study from r²SCAN+rVV10's energies, in HSE06's gap of 1.84 eV on r²SCAN's structure, has no level in the gap.", "At a charge of 0, it has 3 Ga at 1.97 Å, where Se had 3 Ga at 2.45 Å, and lies 0.7 Å off the site.", "At a charge of −2 it can rearrange, but the best such structure that was found misses being stable by 0.49 eV where it comes nearest: it has 3 Ga at 1.85 to 2.04 Å, where Se had 3 Ga at 2.45 Å, and lies 0.6 Å off the site.", "The defect's own relaxation in HSE06 gained 0.05 eV at +2, 0.01 eV at 0, 0.01 eV at −1 and 0.02 eV at −2.", "The levels on the other site are only for information, and are from r²SCAN+rVV10's energies in the first supercell, counted from HSE06's valence-band top. On Se2 it costs 0.01 eV more in mid-gap, and has no level in the gap."]}, "run_times": {"this_property": ["Our DFT code, r²SCAN single point, 2 runs (4 atoms): 5 s (100 k-points) and 12 s (400 k-points) on 4 vCPUs.", "Our DFT code, r²SCAN single point with band energies, 4 runs (4 atoms): from 7 s (100 k-points, bands at 25 k-points) to 11 s (100 k-points, bands at 80 k-points) on 4 vCPUs, summing to 36 s.", "Our DFT code, HSE06 single point with band energies (4 atoms, 196 k-points, bands at 2 k-points): 23 s on 16 vCPUs (AMD EPYC).", "Our DFT code, r²SCAN DFPT Γ-point phonons, permittivity and Born charges with their ground state (4 atoms, 256 k-points, 864-point k-mesh for the density and further k-points of its own for the field's response): 31 s on 16 vCPUs (AMD EPYC).", "pydefect, finite-size charge corrections, 38 runs: 2 to 4 s each on 4 vCPUs, summing to 98 s.", "Its runs, timed or not, include those on the perfect crystal, and the semilocal search for the defect's structures."]}}